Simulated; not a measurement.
{"formula": "NiSe2", "space_group": "P-3m1", "property": "electric field gradients and quadrupole couplings", "method": {"name": "r²SCAN+rVV10", "program": "our DFT code", "known_error": "In our tests on 74 crystals, 83 quadrupole couplings of various elements lay typically 10% from the measured ones, and within 25% four times in five, though small ones can be far off."}, "notes": ["The gradients are for atoms at rest. Vzz is the tensor's principal value of largest size. A coupling is the size of eQVzz/h, for the isotope's tabulated quadrupole moment Q (Stone, IAEA, INDC(NDS)-0833, 2021).", "The gradient at Ni is less sure than the known error says. In our repeats of gradients over 0.3 × 10²¹ V/m² that passed our other checks, our DFT code's and VASP's sizes differed by over a quarter at 17 of 48 sites of Ni and 12 of 44 of Ir, against 4% of all others."], "caution": "Some of these results are doubtful; see the notes after them.", "values": {"sites": {"Ni": {"Vzz_1e21_V_per_m2": 0.8, "asymmetry": 0.0, "Vzz_axis": "along c", "isotope": "61Ni", "quadrupole_coupling_size_MHz": 3.14, "highest_NQR_line_MHz": 1.57}, "Se": {"Vzz_1e21_V_per_m2": 6.17, "asymmetry": 0.0}}}, "structure": {"cell": {"a": 3.545, "c": 4.974}, "sites": [["Ni", "1a", 0, 0, 0], ["Se", "2d", "1/3", "2/3", 0.2453]], "relaxed_in": "r²SCAN+rVV10", "starting_structure": "a calculated one from the Open Quantum Materials Database"}, "ground_state": {"method": "r²SCAN+rVV10", "program": "our DFT code", "energy_above_hull_meV_per_atom": 5, "magnetic_order": "none"}, "notes_on_the_results": {"notes": ["By Löwdin's projections, Ni's d orbitals hold 8.68 electrons, and dxy + dx²−y² − (dxz + dyz)/2 − dz² is −0.03, with z along the axis of Vzz. These counts move charge from anions to cations, so they compare only between sites with like neighbours, and to about 0.03 electron. A positive imbalance makes Vzz more positive, but uneven p orbitals, which aren't counted, often outweigh it.", "At Se, a coarser mesh of k-points may change the gradient by up to a quarter, or by 0.04 × 10²¹ V/m² where it is small.", "The remaining notes are on the crystal's structure and ground state.", "The crystal lies 5 meV per atom above another structure of this formula, a measured one (COD 1537617) in space group Pa-3."]}, "run_times": {"this_property": ["Our DFT code, r²SCAN+rVV10 single point with electric field gradients, 2 runs (3 atoms): 7 s (8,993 k-points) and 12 s (22,356 k-points) on 16 vCPUs (AMD EPYC).", "Our DFT code, r²SCAN+rVV10 single point (3 atoms, 4,500 k-points): 21 s on 4 vCPUs (AMD EPYC).", "Together these used 6.5 vCPU-minutes."]}}